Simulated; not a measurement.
{"formula": "MnSe", "space_group": "P4/nmm", "property": "band gap and magnetic moments under pressure", "method": {"name": "r²SCAN+rVV10, from cells of slightly less and more volume with the shape and atoms relaxed, at 0 K", "program": "dft", "known_error": "In our tests of r²SCAN on nine mostly stiff crystals without moments, the gap's dE/d ln V was on average 1.0 eV from the measured one and its dE/dP 7 meV per GPa, though a soft crystal's error per GPa can be many times that, and those tests say nothing of a magnet's slopes."}, "notes": ["Its molecules, chains or layers are only weakly bound to one another, so the modulus, and any slope per GPa, is rough.", "The remaining notes are on the crystal's structure and ground state.", "Without a U, the gap in r²SCAN+rVV10 of a compound with moments on an open d shell can be several times too narrow.", "r²SCAN+rVV10 can choose the wrong magnetic order, or give one to a crystal that really has none."], "caution": "The crystal's structure or ground state is in some doubt; see the notes after the results.", "values": {"gap_slope_with_pressure_meV_per_GPa": -159, "gap_slope_with_log_volume_eV": 3.11, "least_direct_gap_slope_with_log_volume_eV": 3.55, "log_moment_slope_with_log_volume": 0.06, "hydrostatic_bulk_modulus_GPa": 19.5}, "structure": {"origin_choice": 2, "cell": {"a": 4.218, "c": 5.204}, "sites": [["Mn", "2a", 0.75, 0.25, 0], ["Se", "2c", 0.25, 0.25, 0.2668]], "relaxed_in": "r²SCAN+rVV10", "starting_structure": "a calculated one from the Materials Project"}, "ground_state": {"method": "r²SCAN+rVV10", "program": "dft", "energy_above_hull_meV_per_atom": 53, "band_gap_eV": 1.6, "magnetic_order": "antiferromagnetic"}, "notes_on_the_results": {"notes": ["With 2% less and more volume (steps of 0.02 in ln V), and the shape and atoms relaxed, in the same magnetic order, the pressure changes by +0.42 and −0.36 GPa, which is a bulk modulus of 19.5 GPa. Each 1% of volume changes a by 0.04% and c by 0.93%.", "The r²SCAN+rVV10 gap changes by −62 meV when squeezed and by +62 meV when stretched, so dE/d ln V is 3.11 eV and dE/dP is −159.4 meV per GPa.", "The least direct gap changes by −68 meV when squeezed and by +74 meV when stretched, so its dE/d ln V is 3.55 eV and its dE/dP is −181.9 meV per GPa.", "The integral of the spin density's size, which is 2.26 μB per atom, changes by −0.13% when squeezed and by +0.13% when stretched, so d ln m/d ln V is 0.06.", "The remaining notes are on the crystal's structure and ground state.", "The crystal's relaxation moved far from the starting structure.", "The crystal lies 53 meV per atom above another structure of this formula, one from the Materials Project in space group P6_3/mmc."]}, "run_times": {"this_property": ["r²SCAN+rVV10 relaxation in a fixed cell, 5 runs (4 atoms, 392 k-points, spin-polarised): from 7 s (1 step) to 14 s (3 steps) on 16 vCPUs (Intel Xeon), summing to 54 s.", "r²SCAN+rVV10 single point with band energies, 3 runs (4 atoms, 392 k-points, bands at 44 k-points, spin-polarised): 15 to 16 s each on 4 vCPUs (Intel Xeon), summing to 46 s.", "Together these used 17 vCPU-minutes."]}}